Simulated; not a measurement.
{"material": "amorphous TiO₂", "defect": "interstitial Fe", "method": "These results are calculated by density functional theory, in the hybrid HSE06 unless a key names another functional. The film is modelled by 6 periodic cells, with no surface, which were chosen from 8 for a low energy and a wide gap. First the learned potential PET-MAD-S 1.6 quenched them from the melt at about 50 K/ps, with springs to keep hot anions from pairing. r²SCAN then aged each by keeping whichever of over 100 local disturbances lowered it, and r²SCAN+rVV10 relaxed it to zero stress. Plain r²SCAN then relaxed its atoms once more. Each site is a random hollow of a cell. The film only relaxes about the defect, and isn't melted or annealed with it, so an impurity that was there during growth may be bonded otherwise. The search can move the defect by a bond or more, and to another place at each charge. Our plane-wave PAW DFT code relaxed each charge at fixed volume and spin, first in r²SCAN (500 eV) from distorted starts and from the neighbouring charges' structures, and then in HSE06 (450 eV) from the best of those, at Γ. Spin–orbit coupling and zero-point motion are left out. Charged cells have Kumagai and Oba's correction, and vertical levels that of Gake et al., both in our own code, with the film's dielectric constants from perturbation theory in r²SCAN, at Γ in one to three of its cells.", "known_error": "In our tests, mostly on vacancies, H and main-group guests in oxides and nitrides, a site's thermodynamic level in HSE06 moved by 0.05 eV in VASP at the same structures (root mean square), by 0.2 in a cell four times as large, and by 0.2 with 60% more starts, which moved a mean of six sites by 0.1. Most hardly moved, and a few by 1 eV or more. Those starts moved HSE06's vertical levels by 0.4 eV, and formation energies in both HSE06 and r²SCAN by 0.2, apart from two sites in Si₃N₄. Where we compared them, HSE06's gaps of such cells lay from about 1.5 eV under measured ones (SiO₂ and AlN) to about 1 over (Nb₂O₅), so whether a level near an edge is in a real film's gap isn't settled.", "check_against_measurements": "In HSE06, eleven vertical levels in amorphous oxides were 0.9 eV from measured absorption, photoemission and detrapping energies (root mean square), which misses our bar of 0.6, though an absorption also has the attraction that these leave out. The error in a change was 1.2 eV, against 2.1 for predicting none. HSE06's thermodynamic levels in two silicate glasses failed against redox potentials in melts: under 80% of pairs were in order, and changes were worse than predicting none. A melt compensates each charge and these cells don't, and the errors follow the defect's charge, by about 1 eV for each unit.", "definitions": "A level is the Fermi level at which two relaxed charges are equal in energy, whatever barrier lies between them. A vertical level keeps the atoms of its first charge, and has no attraction between electron and hole. Each method's edges are its own highest filled and lowest empty levels of the same cell with nothing added. They can be tail states, and they and the film's own traps can lie on the miscoordinated atoms that a fast quench leaves. U is the level at which a charge gains an electron less that at which it loses one. It is given only at sites where every carrier is on or beside the defect, and the spin on the Fe changes in both steps with no bond between anions made or broken, so its mean needn't be the difference of the mean levels. A carrier counts as spread if under about half of it lies in a sphere of 15 atoms' volume. So small a cell can't hold a shallow, hydrogen-like state. A state with no unpaired electron is spin-restricted. Each method has its own state of each charge, which is the lowest that it found, except that one with a spread carrier has to be 0.7 eV lower to count, and one with a carrier trapped elsewhere 0.5 eV. Charges that weren't tried can be lower, as the film itself can trap further carriers. A bond is any contact within 0.45 Å of the covalent radii's sum that no third atom bridges at over 80°. Formation energies have the Fermi level at the method's own valence edge, and exchange atoms with bcc Fe. They leave out what the glass itself gained, where undoing the defect shows a gain. If the Fe held all the change, its formal valence would be the charge. An atom's spin or share is that in its Voronoi cell.", "charges_tried": ["+4", "+3", "+2", "+1", "0"], "site": "4 of 6", "place_angstrom": [4.67, 9.91, 4.09], "the_host_cells_atoms_by_number_of_bonds_in_r2scan": {"O": {"2": 16, "3": 46, "4": 10}, "Ti": {"4": 2, "5": 7, "6": 22, "7": 5}}, "structure_before_relaxing_made_from_the_r2scan_host": {"lattice_angstrom": [[10.589, 0.21, 0.247], [0.209, 10.843, 0.093], [0.248, 0.098, 10.787]], "positions_angstrom": {"O1": [4.36, 4.48, 0.69], "O2": [4.4, 3.55, 3.91], "O3": [6.6, 5.68, 9.8], "O4": [8.26, 1.69, 6.59], "O5": [0.23, 1.23, 9.55], "O6": [7.53, 3.65, 0.26], "O7": [5.27, 7.75, 9.95], "O8": [6.3, 8.4, 4.4], "O9": [2.71, 1.0, 9.96], "O10": [9.65, 1.86, 1.42], "O11": [5.15, 6.38, 3.42], "O12": [9.17, 4.1, 5.79], "O13": [9.73, 1.47, 4.36], "O14": [2.16, 7.64, 7.29], "O15": [6.7, 1.44, 4.33], "O16": [5.92, 8.26, 1.43], "O17": [1.65, 4.91, 0.65], "O18": [1.21, 3.0, 5.16], "O19": [9.97, 8.36, 7.82], "O20": [5.02, 11.01, 8.32], "O21": [1.53, 2.36, 2.55], "O22": [9.52, 4.67, 0.93], "O23": [6.15, 6.33, 6.13], "O24": [5.36, 10.74, 5.59], "O25": [3.48, 8.51, 4.7], "O26": [8.58, 3.46, 3.26], "O27": [1.55, 10.95, 1.4], "O28": [8.72, 2.81, 9.04], "O29": [8.7, 8.13, 2.75], "O30": [2.65, 4.91, 3.05], "O31": [4.94, 8.17, 7.07], "O32": [1.84, 6.01, 9.26], "O33": [10.25, 10.26, 3.14], "O34": [4.23, 5.68, 8.46], "O35": [10.91, 2.48, 7.53], "O36": [5.1, 2.55, 6.89], "O37": [10.17, 9.68, 0.49], "O38": [9.34, 7.13, 9.93], "O39": [0.26, 6.91, 0.8], "O40": [6.67, 3.71, 5.25], "O41": [6.74, 1.2, 0.63], "O42": [2.88, 9.31, 10.65], "O43": [2.73, 1.71, 7.47], "O44": [11.11, 8.79, 5.41], "O45": [5.82, 2.89, 9.52], "O46": [7.45, 5.16, 7.65], "O47": [3.3, 1.69, 4.91], "O48": [8.9, 10.67, 8.82], "O49": [8.42, 9.99, 5.31], "O50": [7.3, 6.3, 1.31], "O51": [4.2, 1.84, 1.37], "O52": [4.95, 10.31, 0.23], "O53": [2.67, 10.22, 6.71], "O54": [0.58, 3.67, 9.79], "O55": [10.02, 5.3, 8.28], "O56": [1.89, 4.13, 7.5], "O57": [6.98, 10.3, 2.7], "O58": [10.8, 6.26, 3.55], "O59": [3.26, 3.32, 9.47], "O60": [7.68, 5.84, 3.73], "O61": [0.97, 5.72, 5.89], "O62": [1.43, 8.18, 2.59], "O63": [10.82, 11.07, 6.74], "O64": [1.62, 10.93, 4.31], "O65": [6.15, 3.85, 2.23], "O66": [8.93, 6.74, 6.02], "O67": [0.88, 9.55, 8.85], "O68": [3.35, 6.85, 1.35], "O69": [7.35, 7.69, 8.48], "O70": [3.64, 5.91, 5.79], "O71": [7.95, 9.17, 10.67], "O72": [3.68, 9.83, 2.31], "Ti73": [6.67, 10.25, 0.93], "Ti74": [4.72, 7.19, 5.14], "Ti75": [4.5, 4.93, 2.55], "Ti76": [3.33, 4.97, 10.17], "Ti77": [9.33, 1.34, 7.91], "Ti78": [10.54, 7.0, 5.12], "Ti79": [0.19, 1.1, 2.45], "Ti80": [3.29, 0.39, 0.86], "Ti81": [7.06, 7.41, 10.6], "Ti82": [7.59, 5.26, 5.56], "Ti83": [10.26, 8.7, 2.05], "Ti84": [9.67, 3.01, 10.75], "Ti85": [5.87, 6.61, 8.03], "Ti86": [2.47, 3.14, 3.86], "Ti87": [4.48, 9.92, 6.96], "Ti88": [1.69, 1.22, 5.97], "Ti89": [2.62, 5.83, 7.33], "Ti90": [1.63, 6.22, 1.99], "Ti91": [8.24, 2.57, 4.84], "Ti92": [4.11, 8.37, 0.59], "Ti93": [1.15, 9.03, 7.07], "Ti94": [7.24, 4.03, 9.18], "Ti95": [2.43, 9.41, 3.56], "Ti96": [5.74, 2.72, 0.76], "Ti97": [8.95, 6.79, 8.0], "Ti98": [1.48, 10.5, 10.35], "Ti99": [6.82, 10.24, 4.49], "Ti100": [10.8, 4.31, 6.84], "Ti101": [9.6, 9.2, 9.55], "Ti102": [10.9, 5.87, 10.48], "Ti103": [1.59, 2.42, 8.87], "Ti104": [5.2, 2.29, 5.07], "Ti105": [4.44, 1.93, 8.4], "Ti106": [7.01, 7.44, 2.92], "Ti107": [10.11, 10.49, 5.02], "Ti108": [7.96, 4.62, 2.05], "Fe109": [4.67, 9.91, 4.09]}}, "gap_in_hse06_ev": 4.23, "gap_in_r2scan_ev": 2.96, "levels": [{"charges": "+4/+3", "above_valence_edge_in_hse06_ev": 1.24, "below_conduction_edge_in_hse06_ev": 2.99, "above_valence_edge_in_r2scan_ev": 1.01}, {"charges": "+3/+2", "above_valence_edge_in_hse06_ev": 2.37, "below_conduction_edge_in_hse06_ev": 1.87, "above_valence_edge_in_r2scan_ev": 1.8}, {"charges": "+2/+1", "above_valence_edge_in_hse06_ev": 3.33, "below_conduction_edge_in_hse06_ev": 0.91, "above_valence_edge_in_r2scan_ev": 2.69, "notes_on_hse06": ["Here a carrier lies mainly on the film's atoms beyond the defect's first neighbours at charge +1, in a trap that the film has anyway or that the defect made."]}, {"charges": "+1/0", "above_valence_edge_in_hse06_ev": 3.55, "below_conduction_edge_in_hse06_ev": 0.68, "above_valence_edge_in_r2scan_ev": 2.83, "notes_on_hse06": ["Here a carrier lies mainly on the film's atoms beyond the defect's first neighbours at charge +1 and 0, in a trap that the film has anyway or that the defect made."]}], "vertical_levels": [{"from_charge": "+4", "to_charge": "+3", "above_valence_edge_in_hse06_ev": 2.6, "below_conduction_edge_in_hse06_ev": 1.63}, {"from_charge": "+3", "to_charge": "+2", "above_valence_edge_in_hse06_ev": 3.41, "below_conduction_edge_in_hse06_ev": 0.83}, {"from_charge": "+2", "to_charge": "+3", "above_valence_edge_in_hse06_ev": 1.18, "below_conduction_edge_in_hse06_ev": 3.05}], "u_by_charge_in_hse06_ev": {"+3": 1.12}, "states_in_hse06": [{"charge": "+4", "unpaired_electrons": 4, "carriers": "on or beside the defect", "lowest_of_the_charges_tried_at_fermi_levels": "below 1.24 eV", "formation_energy_in_r2scan_ev": -6.94, "correction_included_in_hse06_ev": 1.46, "bonds_of_the_added_Fe": "O at 1.76, O at 1.81, O at 1.81, O at 1.87, O at 1.92 Å", "atoms_with_most_spin": [{"atom": "Fe109", "spin": 3.41}, {"atom": "O16", "spin": 0.23, "from_the_added_atom_angstrom": 1.9, "bonds": "Fe at 1.92, Ti at 1.95, Ti at 2.16, Ti at 2.48 Å"}], "unpaired_electrons_tried_in_either_method": [0, 2, 4], "starts": {"HSE06": 1, "r²SCAN": 15}, "largest_force_ev_per_angstrom": 0.035, "relaxed_positions_of_atoms_that_moved_over_0.15_angstrom": {"O7": [5.43, 7.82, 9.83], "O8": [6.17, 8.49, 4.31], "O9": [2.52, 1.07, 10.08], "O13": [9.57, 1.33, 4.21], "O16": [5.44, 8.28, 1.74], "O24": [5.43, 10.65, 5.69], "O25": [3.57, 8.57, 4.29], "O27": [1.59, 10.87, 1.61], "O29": [8.45, 8.34, 2.6], "O33": [10.56, 9.95, 3.31], "O38": [9.19, 7.13, 9.93], "O44": [11.25, 8.83, 5.49], "O57": [6.3, 10.44, 2.86], "O58": [10.67, 6.84, 3.4], "O61": [0.9, 5.64, 5.68], "O62": [1.74, 8.16, 2.27], "O64": [1.51, 11.07, 4.41], "O68": [3.25, 6.66, 0.8], "O69": [7.36, 7.66, 8.32], "O72": [3.65, 10.31, 2.61], "Ti81": [7.3, 7.3, 10.38], "Ti83": [10.18, 8.49, 2.14], "Ti90": [1.69, 6.24, 1.84], "Ti92": [4.11, 8.28, 0.31], "Ti95": [2.03, 9.57, 3.33], "Ti97": [9.01, 6.89, 7.89], "Ti98": [1.36, 10.48, 10.44], "Ti99": [6.91, 10.43, 4.67], "Ti106": [6.98, 7.27, 2.87], "Fe109": [4.9, 9.28, 3.29]}}, {"charge": "+3", "unpaired_electrons": 5, "carriers": "on or beside the defect", "lowest_of_the_charges_tried_at_fermi_levels": "above 1.24 eV and below 2.37 eV", "formation_energy_in_r2scan_ev": -5.93, "correction_included_in_hse06_ev": 0.98, "bonds_of_the_added_Fe": "O at 1.86, O at 1.90, O at 1.96, O at 1.99, O at 2.40 Å", "atoms_with_most_spin": [{"atom": "Fe109", "spin": 4.21}, {"atom": "O72", "spin": 0.2, "from_the_added_atom_angstrom": 1.9, "bonds": "Fe at 1.86, Ti at 1.87, Ti at 2.07 Å"}, {"atom": "O47", "spin": 0.15, "from_the_added_atom_angstrom": 1.9, "bonds": "Fe at 1.90, Ti at 2.03, Ti at 2.04, Ti at 2.62 Å"}, {"atom": "O51", "spin": 0.15, "from_the_added_atom_angstrom": 2.0, "bonds": "Ti at 1.93, Fe at 1.96, Ti at 1.97 Å"}], "other_minima": [{"uncorrected_energy_over_this_in_hse06_ev": 0.2, "unpaired_electrons": 5}, {"uncorrected_energy_over_this_in_hse06_ev": 0.43, "unpaired_electrons": 3}], "unpaired_electrons_tried_in_either_method": [1, 3, 5], "starts": {"HSE06": 3, "r²SCAN": 18}, "largest_force_ev_per_angstrom": 0.01, "relaxed_positions_of_atoms_that_moved_over_0.15_angstrom": {"O1": [4.3, 4.24, 0.74], "O2": [4.33, 3.87, 3.98], "O7": [5.32, 7.81, 9.79], "O8": [6.43, 8.28, 4.41], "O9": [2.89, 1.15, 9.95], "O14": [2.02, 7.5, 7.2], "O15": [6.51, 1.55, 4.46], "O18": [1.37, 2.86, 5.2], "O24": [5.32, 10.45, 5.48], "O27": [1.56, 11.11, 1.32], "O29": [8.48, 8.44, 2.56], "O30": [2.55, 5.03, 2.99], "O33": [10.48, 10.18, 3.19], "O36": [5.05, 2.7, 6.97], "O40": [6.74, 3.85, 5.24], "O42": [2.97, 9.49, 10.78], "O47": [3.63, 1.71, 4.54], "O48": [9.0, 10.73, 8.92], "O51": [4.33, 1.65, 1.62], "O55": [10.13, 5.37, 8.08], "O57": [6.4, 10.46, 2.86], "O58": [10.6, 6.89, 3.38], "O61": [0.96, 5.54, 5.49], "O62": [1.71, 8.23, 2.41], "O64": [1.61, 11.02, 4.47], "O68": [3.39, 6.68, 1.0], "O72": [3.58, 10.25, 2.66], "Ti80": [3.22, 0.35, 0.73], "Ti82": [7.7, 5.39, 5.56], "Ti83": [10.24, 8.6, 2.16], "Ti88": [1.57, 1.13, 6.07], "Ti90": [1.71, 6.32, 1.87], "Ti92": [4.2, 8.32, 0.39], "Ti95": [2.31, 9.37, 3.71], "Ti99": [6.85, 10.01, 4.59], "Ti104": [5.28, 2.71, 5.17], "Fe109": [4.78, 11.48, 3.38]}}, {"charge": "+2", "unpaired_electrons": 4, "carriers": "on or beside the defect", "lowest_of_the_charges_tried_at_fermi_levels": "above 2.37 eV and below 3.33 eV", "formation_energy_in_r2scan_ev": -4.13, "correction_included_in_hse06_ev": 0.59, "bonds_of_the_added_Fe": "O at 1.96, O at 1.99, O at 2.07, O at 2.22, O at 2.35 Å", "atoms_with_most_spin": [{"atom": "Fe109", "spin": 3.67}], "other_minima": [{"uncorrected_energy_over_this_in_hse06_ev": 0.8, "unpaired_electrons": 2}], "unpaired_electrons_tried_in_either_method": [0, 2, 4], "starts": {"HSE06": 4, "r²SCAN": 22}, "largest_force_ev_per_angstrom": 0.023, "relaxed_positions_of_atoms_that_moved_over_0.15_angstrom": {"O2": [4.35, 3.79, 3.92], "O15": [6.56, 1.53, 4.52], "O18": [1.34, 2.91, 5.2], "O24": [5.29, 10.44, 5.52], "O27": [1.51, 11.07, 1.32], "O29": [8.54, 8.37, 2.61], "O36": [5.07, 2.71, 6.94], "O40": [6.75, 3.85, 5.25], "O47": [3.53, 1.71, 4.68], "O51": [4.22, 1.71, 1.5], "O57": [6.4, 10.48, 2.85], "O58": [10.74, 6.54, 3.53], "O61": [1.05, 5.62, 5.78], "O62": [1.51, 8.23, 2.47], "O72": [3.54, 10.07, 2.5], "Ti82": [7.72, 5.4, 5.56], "Ti95": [2.31, 9.35, 3.68], "Ti99": [6.82, 10.1, 4.59], "Ti104": [5.3, 2.69, 5.13], "Fe109": [4.65, 11.4, 3.48]}}, {"charge": "+1", "unpaired_electrons": 5, "carriers": "some trapped elsewhere in the film", "lowest_of_the_charges_tried_at_fermi_levels": "above 3.33 eV and below 3.55 eV", "formation_energy_in_r2scan_ev": -1.44, "correction_included_in_hse06_ev": 0.3, "bonds_of_the_added_Fe": "O at 1.96, O at 2.00, O at 2.06, O at 2.21, O at 2.36 Å", "atoms_with_most_spin": [{"atom": "Fe109", "spin": 3.67}, {"atom": "Ti88", "spin": 0.88, "from_the_added_atom_angstrom": 3.8, "bonds": "O at 1.98, O at 2.02, O at 2.07, O at 2.16, O at 2.19, O at 2.27, O at 2.27 Å"}], "other_minima": [{"uncorrected_energy_over_this_in_hse06_ev": 0.31, "unpaired_electrons": 3}, {"uncorrected_energy_over_this_in_hse06_ev": 0.62, "unpaired_electrons": 3, "carriers": "on or beside the defect"}], "unpaired_electrons_tried_in_either_method": [1, 3, 5], "starts": {"HSE06": 5, "r²SCAN": 19}, "largest_force_ev_per_angstrom": 0.011, "relaxed_positions_of_atoms_that_moved_over_0.15_angstrom": {"O2": [4.36, 3.82, 3.93], "O15": [6.59, 1.52, 4.51], "O18": [1.35, 3.07, 5.18], "O24": [5.28, 10.44, 5.52], "O29": [8.53, 8.35, 2.59], "O36": [5.16, 2.71, 6.92], "O40": [6.77, 3.85, 5.21], "O47": [3.55, 1.71, 4.65], "O51": [4.22, 1.7, 1.49], "O57": [6.39, 10.48, 2.84], "O58": [10.76, 6.48, 3.53], "O62": [1.48, 8.21, 2.44], "O72": [3.57, 10.01, 2.45], "Ti82": [7.72, 5.39, 5.56], "Ti95": [2.32, 9.32, 3.64], "Ti99": [6.81, 10.11, 4.58], "Ti104": [5.32, 2.68, 5.12], "Fe109": [4.64, 11.38, 3.44]}}, {"charge": "0", "unpaired_electrons": 4, "carriers": "some trapped elsewhere in the film", "lowest_of_the_charges_tried_at_fermi_levels": "above 3.55 eV", "formation_energy_in_r2scan_ev": 1.39, "bonds_of_the_added_Fe": "O at 1.96, O at 2.01, O at 2.06, O at 2.15, O at 2.37 Å", "atoms_with_most_spin": [{"atom": "Fe109", "spin": 3.66}, {"atom": "Ti88", "spin": 0.88, "from_the_added_atom_angstrom": 3.8, "bonds": "O at 1.97, O at 2.02, O at 2.07, O at 2.16, O at 2.19, O at 2.27, O at 2.27 Å"}, {"atom": "Ti96", "spin": -0.79, "from_the_added_atom_angstrom": 3.7, "bonds": "O at 1.95, O at 1.97, O at 2.05, O at 2.07, O at 2.09, O at 2.21 Å"}], "trapped_pairs": [{"what": "a pair of electrons", "mainly_on": [{"atom": "Ti96", "share": 0.69, "from_the_added_atom_angstrom": 3.7, "bonds": "O at 1.95, O at 1.97, O at 2.05, O at 2.07, O at 2.09, O at 2.21 Å"}]}], "other_minima": [{"uncorrected_energy_over_this_in_hse06_ev": 0.13, "unpaired_electrons": 2}, {"uncorrected_energy_over_this_in_hse06_ev": 0.32, "unpaired_electrons": 2}, {"uncorrected_energy_over_this_in_hse06_ev": 0.32, "unpaired_electrons": 4}], "unpaired_electrons_tried_in_either_method": [0, 2, 4], "starts": {"HSE06": 6, "r²SCAN": 24}, "largest_force_ev_per_angstrom": 0.017, "relaxed_positions_of_atoms_that_moved_over_0.15_angstrom": {"O2": [4.36, 3.81, 3.92], "O15": [6.61, 1.52, 4.49], "O18": [1.36, 3.07, 5.18], "O24": [5.28, 10.45, 5.51], "O29": [8.53, 8.37, 2.63], "O40": [6.77, 3.85, 5.22], "O47": [3.54, 1.7, 4.63], "O51": [4.16, 1.67, 1.54], "O57": [6.38, 10.49, 2.83], "O58": [10.74, 6.45, 3.55], "O65": [6.09, 4.03, 2.21], "O72": [3.57, 9.95, 2.44], "Ti75": [4.44, 5.07, 2.49], "Ti82": [7.71, 5.39, 5.57], "Ti95": [2.32, 9.31, 3.65], "Ti104": [5.31, 2.68, 5.09], "Fe109": [4.61, 11.36, 3.43]}}]}